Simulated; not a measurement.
{"material": "amorphous SiO₂/largely crystalline HfO₂ with an oxide layer of 50% La and 50% Lu, at 3.6×10¹⁴ cations/cm²", "family": "thinner and thicker dipole layers between amorphous silica and largely crystalline hafnia", "design": {"dopant": "Lu", "codopant": "La", "share": 50, "cations": 4}, "added_cations_1e14_per_cm2": {"La": 1.81, "Lu": 1.81}, "method": "Learned potentials made this structure. NEP89 quenched the two films, and PET-MAD relaxed them, and then, with every mass set to 25 u, melted the middle of the stack at 5000 K, held it at 3200 K for 4.5 ps, cooled it to 1400 K in 9 ps and then to 100 K, and relaxed it. r²SCAN at 500 eV (PAW, Γ point, dipole correction) then relaxed it for up to 12 steps, towards 0.12 eV/Å. Atoms tagged 0 stayed where the potentials put them, and those tagged 2 moved as one body. The undoped stacks' and crystalline oxides' values were calculated beforehand in the DFT code, with the same PAW files. A threshold shift is the vacuum step of a blank, which is the same stack with a layer of HfO₂, less this stack's. The blank's layer has as many cations as this one. What HSE06 adds to the blank is taken from a blank with eight. No cell was tested for whether bonds still join the silica to the hafnia.", "check_against_measurements": "At this dose the method failed its check. With La, Al and Y, mean shifts from the blank were 0.165 V off, where predicting no shift gives 0.166, though the three came out in the measured order. From the stack with no layer, which wasn't the check's zero, they were 0.05 V off. The measured values were interpolated or scaled from other doses, and the other elements and quantities are unchecked at this one. Measured with La alone, in other stacks: −55 mV for each 10¹⁴/cm² (Suarez-Segovia et al., IEEE Electron Device Letters), and −0.35 V from a cap of unknown dose (Sato et al., VLSI Symposium 2008). No measured shift was compared for Lu.", "limits": "There is no silicon channel, gate metal or fixed charge, and the layer was put at the interface by hand. The potentials have no explicit long-range electrostatics. PET-MAD's energies favour large dipoles more than r²SCAN's do, so it probably exaggerates differences between layers. The slab's free faces can set its gap. The melt's height is fixed by an assumed volume for each oxide, which the added thickness mostly repeats.", "note": "This is one small glass. Its step scatters from glass to glass by 0.6 to 1.2 V, depending on the layer, so only the mean of many is a prediction. A state's shares are as the DFT code divides it among the atoms, and another division would give other shares.", "zero_of_the_shifts": "The blank only adds HfO₂ to HfO₂, which should shift nothing, yet its vacuum step lies 0.21 ± 0.05 V from that of the stack with no layer, for an unknown cause. So the zero of these shifts is unsure by about that much, and those from the blank were mostly more negative than the measured ones.", "threshold_shift_of_all_cells_V": {"mean": -0.319, "standard_error": 0.07, "cells": 128, "mean_from_the_stack_with_no_layer": -0.106}, "r2SCAN": {"vacuum_step_hafnia_less_silica_eV": -0.377, "slab_gap_eV": 4.216, "highest_filled_state_shares": {"Si": 0.0, "O": 0.95, "Hf": 0.05, "La": 0.0, "Lu": 0.0}, "lowest_empty_state_shares": {"Si": 0.09, "O": 0.57, "Hf": 0.26, "La": 0.05, "Lu": 0.03}, "threshold_shift_V": -1.067, "largest_force_left_eV_per_angstrom": 0.06, "dopants": {"La": {"effective_coordination_number": 4.55, "oxygen_bond_angstrom": 2.365, "share_of_its_oxygens_on_Si": 0.2, "share_of_its_oxygens_on_Hf": 0.9}, "Lu": {"effective_coordination_number": 5.05, "oxygen_bond_angstrom": 2.193, "share_of_its_oxygens_on_Si": 0.27, "share_of_its_oxygens_on_Hf": 0.82}}, "Si_O_Si_bridges": 43, "oxygens_on_one_Si": 10, "O_O_bonds": 0}, "structure_from_the_learned_potentials": {"cell_angstrom": [10.5, 10.5, 28.0], "elements": "Si O O O O O O Si O Si O O Si O Si Si O O O O O O O Si O Si Si Si O Si O O Si O Si O O O Si Si O O O O O O Si Si O O O O O O Si Si O O O O O Si Si O O O O Si O Si O Si Hf O O Hf O O Hf Hf Hf O O Hf O O Hf O O O O O O Hf Hf O O Hf O O O O O O O O Hf O O Hf O O Hf Hf O O Hf O O O O O O Hf O Hf O O O Hf O O O Hf Hf Hf Hf O O O O O Hf Hf La Lu O Lu O O O O O La", "tags": "1110101010101110100110010101011000111110100101100001110011010011010000012111122211122211212122121112111211122212212212112221211112122121212122221111111111", "positions_angstrom": [[1.065, 0.326, 12.12], [2.235, 9.74, 11.696], [7.215, 8.085, 16.569], [4.388, 4.452, 6.249], [2.224, 7.097, 11.482], [7.135, 4.186, 6.182], [1.808, 4.496, 11.155], [8.097, 5.47, 6.558], [7.648, 9.531, 11.318], [2.338, 1.19, 5.993], [6.192, 1.595, 9.938], [5.652, 2.505, 7.626], [5.066, 7.08, 9.718], [6.599, 6.607, 10.141], [9.873, 7.001, 13.444], [0.326, 8.301, 8.618], [5.901, 8.734, 13.266], [5.387, 7.601, 8.227], [7.51, 8.94, 7.16], [6.998, 0.607, 13.367], [0.916, 0.24, 13.729], [2.685, 3.723, 7.961], [7.8, 0.941, 7.751], [0.865, 3.166, 11.121], [9.202, 10.196, 5.605], [8.596, 4.418, 11.959], [0.176, 9.542, 5.936], [8.712, 8.44, 16.027], [9.549, 5.746, 5.857], [4.768, 1.514, 10.765], [9.732, 8.239, 12.426], [5.148, 8.707, 5.965], [6.307, 1.23, 8.398], [0.181, 9.492, 7.55], [2.637, 8.48, 10.723], [4.678, 2.735, 11.821], [9.63, 8.407, 9.755], [4.048, 5.819, 10.12], [7.299, 5.356, 9.293], [5.132, 10.328, 6.221], [9.283, 5.679, 12.739], [1.743, 5.409, 6.021], [5.978, 4.854, 8.463], [9.879, 3.416, 11.738], [0.517, 6.892, 7.828], [3.479, 1.734, 9.729], [2.955, 5.644, 11.334], [0.481, 6.482, 6.254], [0.49, 7.967, 5.468], [2.345, 2.781, 5.536], [3.814, 0.568, 5.676], [4.236, 8.332, 10.394], [1.747, 8.577, 9.383], [1.475, 1.907, 11.973], [2.765, 4.144, 6.391], [6.256, 7.944, 6.896], [8.017, 4.539, 10.466], [5.886, 2.667, 14.674], [8.501, 5.274, 8.133], [5.076, 0.138, 11.584], [6.557, 0.323, 5.558], [7.849, 10.387, 6.489], [6.399, 9.978, 12.378], [10.2, 10.487, 11.305], [1.267, 0.123, 5.364], [0.935, 2.638, 9.585], [5.297, 0.058, 7.847], [2.272, 2.344, 8.707], [1.971, 1.234, 7.577], [5.749, 4.013, 7.072], [7.004, 6.656, 6.277], [9.224, 9.169, 11.171], [10.032, 2.021, 22.201], [7.47, 0.239, 18.975], [6.915, 5.079, 16.332], [0.642, 5.252, 18.375], [7.121, 2.448, 16.814], [3.634, 3.77, 22.628], [2.192, 7.268, 21.106], [4.783, 5.518, 22.194], [5.354, 3.713, 16.389], [4.92, 0.15, 18.795], [6.13, 10.439, 16.472], [10.03, 5.52, 22.21], [6.032, 5.519, 20.609], [6.074, 0.268, 22.575], [6.228, 1.764, 18.529], [1.847, 3.778, 19.019], [8.883, 7.271, 22.636], [2.154, 0.293, 18.977], [8.886, 0.277, 22.636], [2.1, 9.049, 17.16], [8.884, 3.769, 22.631], [4.781, 9.016, 22.2], [6.34, 9.162, 18.344], [0.782, 9.013, 20.624], [7.015, 3.723, 19.008], [5.322, 3.858, 13.233], [4.618, 8.426, 17.527], [0.825, 3.772, 22.574], [7.199, 7.416, 19.042], [1.046, 3.99, 14.488], [0.032, 3.417, 17.267], [3.31, 9.017, 20.812], [7.299, 4.132, 12.891], [1.847, 7.051, 18.89], [3.371, 6.862, 17.447], [8.561, 2.021, 20.812], [0.826, 0.27, 22.574], [7.447, 7.27, 21.102], [4.495, 2.26, 17.455], [3.634, 7.268, 22.627], [10.033, 9.02, 22.211], [2.367, 5.412, 14.654], [8.56, 9.022, 20.825], [3.306, 5.519, 20.811], [7.46, 1.054, 15.244], [0.789, 2.019, 20.619], [8.733, 9.924, 15.407], [1.764, 5.672, 16.666], [0.78, 5.523, 20.622], [3.313, 2.017, 20.817], [6.075, 3.775, 22.574], [3.572, 0.21, 17.281], [3.635, 0.266, 22.63], [0.609, 9.253, 18.484], [9.062, 7.271, 14.848], [1.915, 1.41, 16.649], [9.149, 2.199, 14.972], [7.448, 0.271, 21.108], [9.141, 5.522, 17.95], [8.559, 5.521, 20.821], [6.074, 7.265, 22.57], [7.055, 5.583, 18.288], [7.445, 3.772, 21.102], [0.934, 1.962, 18.381], [4.781, 2.018, 22.207], [3.684, 10.046, 15.338], [6.035, 2.025, 20.624], [3.673, 5.309, 12.762], [0.824, 7.271, 22.584], [6.035, 9.014, 20.617], [2.196, 3.768, 21.102], [2.198, 0.267, 21.103], [9.004, 4.359, 15.744], [0.723, 2.007, 14.977], [9.915, 8.31, 17.134], [5.334, 8.678, 15.275], [4.803, 5.472, 17.684], [4.091, 4.357, 14.97], [0.927, 6.796, 13.922], [3.473, 7.178, 15.38], [10.162, 0.435, 18.281], [1.744, 8.915, 14.932]]}, "structure_after_r2SCAN": {"cell_angstrom": [10.5, 10.5, 28.0], "elements": "Si O O O O O O Si O Si O O Si O Si Si O O O O O O O Si O Si Si Si O Si O O Si O Si O O O Si Si O O O O O O Si Si O O O O O O Si Si O O O O O Si Si O O O O Si O Si O Si Hf O O Hf O O Hf Hf Hf O O Hf O O Hf O O O O O O Hf Hf O O Hf O O O O O O O O Hf O O Hf O O Hf Hf O O Hf O O O O O O Hf O Hf O O O Hf O O O Hf Hf Hf Hf O O O O O Hf Hf La Lu O Lu O O O O O La", "tags": "1110101010101110100110010101011000111110100101100001110011010011010000012111122211122211212122121112111211122212212212112221211112122121212122221111111111", "positions_angstrom": [[1.053, 0.234, 12.098], [2.226, 9.62, 11.721], [7.348, 7.896, 16.448], [4.388, 4.452, 6.249], [2.204, 6.984, 11.394], [7.135, 4.186, 6.182], [1.844, 4.389, 11.124], [8.097, 5.47, 6.558], [7.65, 9.429, 11.22], [2.338, 1.19, 5.993], [6.202, 1.586, 9.936], [5.652, 2.505, 7.626], [5.073, 7.027, 9.703], [6.611, 6.578, 10.136], [9.959, 6.89, 13.334], [0.326, 8.301, 8.618], [5.892, 8.535, 13.081], [5.387, 7.601, 8.227], [7.51, 8.94, 7.16], [6.989, 0.414, 13.281], [0.912, 0.133, 13.7], [2.685, 3.723, 7.961], [7.8, 0.941, 7.751], [0.883, 3.071, 11.101], [9.202, 10.196, 5.605], [8.636, 4.322, 11.902], [0.176, 9.542, 5.936], [8.839, 8.26, 15.907], [9.549, 5.746, 5.857], [4.766, 1.45, 10.738], [9.779, 8.162, 12.362], [5.148, 8.707, 5.965], [6.307, 1.23, 8.398], [0.181, 9.492, 7.55], [2.629, 8.397, 10.701], [4.685, 2.639, 11.819], [9.618, 8.346, 9.715], [4.066, 5.749, 10.061], [7.305, 5.328, 9.295], [5.132, 10.328, 6.221], [9.376, 5.598, 12.58], [1.743, 5.409, 6.021], [5.978, 4.854, 8.463], [9.886, 3.293, 11.677], [0.517, 6.892, 7.828], [3.484, 1.723, 9.705], [2.979, 5.549, 11.273], [0.481, 6.482, 6.254], [0.49, 7.967, 5.468], [2.345, 2.781, 5.536], [3.814, 0.568, 5.676], [4.224, 8.255, 10.389], [1.748, 8.582, 9.368], [1.504, 1.79, 11.903], [2.765, 4.144, 6.391], [6.256, 7.944, 6.896], [7.989, 4.447, 10.434], [5.953, 2.495, 14.569], [8.501, 5.274, 8.133], [5.068, 0.036, 11.486], [6.557, 0.323, 5.558], [7.849, 10.387, 6.489], [6.381, 9.83, 12.263], [10.2, 10.417, 11.259], [1.267, 0.123, 5.364], [0.917, 2.596, 9.548], [5.297, 0.058, 7.847], [2.272, 2.344, 8.707], [1.971, 1.234, 7.577], [5.749, 4.013, 7.072], [7.004, 6.656, 6.277], [9.229, 9.096, 11.133], [10.218, 1.708, 22.051], [7.65, -0.056, 18.819], [6.997, 4.862, 16.244], [0.812, 4.956, 18.219], [7.232, 2.253, 16.666], [3.82, 3.457, 22.477], [2.378, 6.955, 20.956], [4.969, 5.205, 22.043], [5.414, 3.503, 16.316], [5.091, -0.125, 18.704], [6.227, 10.258, 16.382], [10.216, 5.207, 22.059], [6.218, 5.206, 20.458], [6.26, -0.045, 22.425], [6.403, 1.47, 18.373], [1.986, 3.474, 18.857], [9.069, 6.958, 22.486], [2.342, -0.026, 18.822], [9.072, -0.036, 22.485], [2.276, 8.735, 16.975], [9.07, 3.456, 22.481], [4.967, 8.702, 22.049], [6.499, 8.875, 18.246], [0.968, 8.7, 20.474], [7.192, 3.412, 18.876], [5.394, 3.748, 13.204], [4.776, 8.193, 17.385], [1.011, 3.459, 22.424], [7.391, 7.118, 18.897], [1.144, 3.82, 14.292], [0.232, 3.056, 17.012], [3.496, 8.704, 20.662], [7.386, 4.05, 12.893], [1.98, 6.773, 18.735], [3.491, 6.662, 17.271], [8.747, 1.708, 20.662], [1.012, -0.043, 22.424], [7.633, 6.957, 20.952], [4.632, 1.996, 17.359], [3.82, 6.955, 22.476], [10.219, 8.706, 22.061], [2.442, 5.242, 14.514], [8.746, 8.709, 20.674], [3.492, 5.206, 20.66], [7.549, 0.876, 15.121], [0.975, 1.706, 20.468], [8.809, 9.743, 15.286], [1.904, 5.424, 16.518], [0.966, 5.21, 20.472], [3.499, 1.704, 20.667], [6.261, 3.462, 22.424], [3.789, -0.056, 17.149], [3.821, -0.047, 22.48], [0.807, 8.943, 18.329], [9.122, 7.098, 14.72], [2.11, 1.093, 16.51], [9.203, 2.033, 14.787], [7.634, -0.042, 20.957], [9.306, 5.183, 17.81], [8.745, 5.208, 20.671], [6.26, 6.952, 22.42], [7.197, 5.281, 18.2], [7.631, 3.458, 20.952], [1.118, 1.643, 18.234], [4.967, 1.705, 22.056], [3.9, 9.834, 15.179], [6.221, 1.712, 20.473], [3.733, 5.225, 12.68], [1.01, 6.958, 22.434], [6.221, 8.701, 20.467], [2.382, 3.455, 20.951], [2.384, -0.046, 20.953], [9.06, 4.164, 15.585], [0.801, 1.895, 14.996], [10.049, 8.082, 16.985], [5.509, 8.445, 15.149], [4.896, 5.236, 17.577], [4.152, 4.161, 14.887], [1.006, 6.672, 13.822], [3.636, 6.968, 15.218], [10.354, 0.128, 18.147], [1.973, 8.804, 14.711]]}, "run_times": ["melt and quench of 2 cells with the learned potential PET-MAD, 64 runs (154 atoms): 2,233 to 4,545 s each on 4 vCPUs (AMD EPYC, Intel Xeon).", "r²SCAN relaxation, 128 runs (154 atoms): 103 to 852 s each on 16 vCPUs (AMD EPYC, Intel Xeon).", "HSE06 single point, 4 runs (154 atoms): 422 to 694 s each on 16 vCPUs (AMD EPYC)."]}